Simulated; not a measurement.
{"formula": "Sr3UO6", "space_group": "P2_1/c", "property": "orbital make-up of the electronic states", "method": {"name": "r²SCAN, with Löwdin's projections of the states", "program": "our DFT code", "known_error": "In our tests on 61 crystals, our DFT code and VASP agreed within 0.05 eV on a centre and 1 point on a share nine times in ten, but another choice of orbitals often changes a share by 10 to 60% of itself, and typically moves a centre by 0.1 eV, or by 0.3 for an early metal's d and 0.7 for a metal's p."}, "notes": ["Our DFT code projects the states on free atoms' orbitals, made orthogonal by Löwdin's method, and our own script averages over energy, so counts and shares are approximate.", "A shell's centre is the mean energy of the middle 80% of its filled states, over all its element's atoms, and its marks are the means around their 10% and 90% points. Its count includes its share of the bonds, so a formally empty shell has one too.", "What a shell has below the lowest energy that is counted, as in the 2s bands of N, O and F, is left out, so its count can be short.", "Energies are from the valence-band top, and states are counted down to −12 eV. A shell may have gaps between its marks, so its centre is a mean and needn't be a level. Weight in a distant band can pull a mark far out, and the centre too.", "In reality the 5f states of U are much changed by spin–orbit coupling and by correlation, which are left out, so their figures are only a rough guide.", "The shares of the highest filled and the lowest empty state are means over any states that are degenerate with them. Those within 0.3 eV can differ, since a flatter band nearby can outweigh that state.", "The rest of the states lies in shells that aren't named, such as most elements' outer s, or in no orbital, as between the atoms. Most metals' empty p shells aren't projected on, so their neighbours' counts and shares take in part of that weight.", "The empty d shell of Sr is projected on for the shares, and not for the counts.", "The d shells of Sr and U are wide enough to take in part of the neighbours' states, so their weight in the filled states can be too high.", "The remaining notes are on the crystal's structure and ground state.", "A real form can lie above another if it is made at high pressure or temperature. DFT can also misrank two forms, as r²SCAN puts rutile above anatase, and hcp Co above bcc.", "Where empty 5f levels set the gap, that in r²SCAN can be far narrower than a hybrid functional's, and we haven't tested it against measurement.", "With spin–orbit coupling a gap in r²SCAN is usually too narrow, so it needn't be nearer the real one than the gap without."], "caution": "The crystal's structure or ground state is in some doubt; see the notes after the results.", "structure": {"cell": {"a": 6.007, "b": 6.24, "c": 10.473, "beta": 124.58}, "sites": [["Sr", "2a", 0, 0, 0], ["Sr", "4e", 0.2284, 0.0508, 0.7437], ["U", "2d", 0.5, 0, 0.5], ["O", "4e", 0.1675, 0.1767, 0.4491], ["O", "4e", 0.2499, 0.7265, 0.4239], ["O", "4e", 0.3935, 0.0613, 0.275]], "relaxed_in": "r²SCAN", "starting_structure": "a calculated one from the Materials Project"}, "values": {"filled_shells": {"U 6d": {"electrons_per_atom": 1.8, "centre_eV": -2.78, "lower_mark_eV": -3.1, "upper_mark_eV": -2.3}, "U 5f": {"electrons_per_atom": 2.4, "centre_eV": -1.54, "lower_mark_eV": -2.2, "upper_mark_eV": -0.4}, "O 2p": {"electrons_per_atom": 4.9, "centre_eV": -1.59, "lower_mark_eV": -2.9, "upper_mark_eV": -0.4}}, "shares_within_0.3_eV_of_the_valence_band_top_percent": {"O 2p": 82, "U 5f": 7, "Sr 4d": 3, "the rest": 8}, "shares_within_0.3_eV_of_the_conduction_band_bottom_percent": {"U 5f": 99, "Sr 4d": 1}, "shares_of_the_highest_filled_state_percent": {"O 2p": 82, "U 5f": 9, "Sr 4d": 1, "the rest": 9}, "shares_of_the_lowest_empty_state_percent": {"U 5f": 98, "Sr 4d": 1}}, "ground_state": {"method": "r²SCAN", "program": "our DFT code", "energy_above_hull_meV_per_atom": 6, "magnetic_order": "none"}, "notes_on_the_results": {"notes": ["The remaining notes are on the crystal's structure and ground state.", "The crystal's relaxation began in space group P2_1 with 20 atoms in the primitive cell, and ended within 0.03 Å of the higher symmetry of space group P2_1/c.", "The crystal lies 6 meV per atom above another structure of this formula, one built by analogy with a form of Ca₃UO₆, in space group R-3."]}, "run_times": {"this_property": ["Our DFT code, r²SCAN single point with density of states, 2 runs (20 atoms, 48 k-points, 567-point k-mesh for the density of states): 37 to 41 s each on 16 vCPUs (AMD EPYC).", "Of these, the runs added for the analysis of the shells (methods run: r²SCAN) used 9.9 vCPU-minutes.", "Of these, the runs added for the analysis of the band edges (methods run: r²SCAN) used 11 vCPU-minutes.", "A calculation may also rest on runs that weren't added for it."]}}